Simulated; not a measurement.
{"series": "A molecule breaks one of a surface atom's bonds (the etchant: HF; the proton's relay: none; the atom's end groups: H; the atom's bonds to the solid: 3; the kind of bond: one to the solid)", "what_changes": "the surface and its site, and where an atom has unlike bonds the one that breaks", "about": "These values are gathered from the members' own records, and the series may have further members that aren't given here. A pair of members is compared in the methods that have both. The methods disagree on it if two put it in opposite orders, each by more than any stated margin, and it's otherwise too close to tell if one is within that margin. Signs are counted likewise. A percentage is null where the mean size is within the margin. Agreement between methods doesn't show that they're right.", "quantities": [{"quantity": "the barrier from the lowest earlier minimum on the surface to the saddle, in eV", "methods_and_checks": [{"for": ["Si(100)-(2×1), with one H on each dimer atom; site 1; (*Si)₂(*SiH)SiH; bond to *Si (a back bond)", "Si(100)-(2×1), with one H on each dimer atom; site 1; (*Si)₂(*SiH)SiH; bond to *SiH (a dimer bond)", "Si(111), with one H on each top Si atom; site 1; (*Si)₃SiH; bond to *Si (a back bond)", "Si₀.₅Ge₀.₅(100)-(2×1), with one H on each dimer atom; site 3; (*Si)₂(*SiH)GeH; bond to *Si (a back bond)"], "about": "Plane-wave PAW DFT on slabs in the DFT code, with no zero-point terms. A learned potential proposed the structures, r²SCAN+rVV10 converged them, and any other method is a single point on those. Where 17 saddles from the same search were set against experiments, mostly for small molecules on silicon and metals, r²SCAN+rVV10's energy from the gas was off by 0.38 eV on average (70% of their mean size), and too low in 16. Against seven measured activation energies of eliminations from silanes, halodisilanes and germanes in the gas, r²SCAN+rVV10 with zero-point terms was off by 0.18 eV on average (8%), and missed our mark on the changes between like reactions (0.28 eV off, or about 100% of their mean size). On those molecules ωB97M-V (7%) and CCSD(T) (5%) met our marks. The highest step of one atom's removal didn't predict the measured activation energies of eight whole etches of Si and SiO₂, and missed our mark. Three of those, all by halogens or their atoms, had a stage for which no path to a stable product was found, and the other five were off by 0.8 eV on average (about 80%). RPBE has no dispersion term, so can put a state that dispersion binds, as it does a large adsorbed molecule, far too high. The methods' agreement is therefore also counted without it. A value “on a cluster” is a hybrid's on the slab, corrected to the named method on a cluster that is cut from it, and so isn't independent of that hybrid's."}, {"for": ["Si₀.₅Ge₀.₅(100)-(2×1), with one H on each dimer atom; site 1; (*Ge)₂(*SiH)GeH; bond to *Ge (a back bond)", "Si₀.₅Ge₀.₅(100)-(2×1), with one H on each dimer atom; site 1; (*Ge)₂(*SiH)GeH; bond to *SiH (a dimer bond)", "Si₀.₅Ge₀.₅(100)-(2×1), with one H on each dimer atom; site 2; (*Ge)(*GeH)(*Si)SiH; bond to *GeH (a dimer bond)", "Si₀.₅Ge₀.₅(100)-(2×1), with one H on each dimer atom; site 3; (*Si)₂(*SiH)GeH; bond to *SiH (a dimer bond)", "Si₀.₅Ge₀.₅(100)-(2×1), with one H on each dimer atom; site 4; (*Ge)₂(*GeH)SiH; bond to *GeH (a dimer bond)"], "about": "Plane-wave PAW DFT on slabs in the DFT code, with no zero-point terms. A learned potential proposed the structures, r²SCAN+rVV10 converged them, and any other method is a single point on those. Where 17 saddles from the same search were set against experiments, mostly for small molecules on silicon and metals, r²SCAN+rVV10's energy from the gas was off by 0.38 eV on average (70% of their mean size), and too low in 16. Against seven measured activation energies of eliminations from silanes, halodisilanes and germanes in the gas, r²SCAN+rVV10 with zero-point terms was off by 0.18 eV on average (8%), and missed our mark on the changes between like reactions (0.28 eV off, or about 100% of their mean size). On those molecules ωB97M-V (7%) and CCSD(T) (5%) met our marks. The highest step of one atom's removal didn't predict the measured activation energies of eight whole etches of Si and SiO₂, and missed our mark. Three of those, all by halogens or their atoms, had a stage for which no path to a stable product was found, and the other five were off by 0.8 eV on average (about 80%). RPBE has no dispersion term, so can put a state that dispersion binds, as it does a large adsorbed molecule, far too high. The methods' agreement is therefore also counted without it."}], "members": [{"member": "Si(100)-(2×1), with one H on each dimer atom; site 1; (*Si)₂(*SiH)SiH; bond to *Si (a back bond)", "note": "Its own record lists a doubt.", "r²SCAN+rVV10": 1.64, "CCSD(T) on a cluster": 1.98, "HSE06-D3(BJ)": 1.83, "rev-vdW-DF2": 1.53, "RPBE": 1.71, "ωB97M-V": 1.85}, {"member": "Si(100)-(2×1), with one H on each dimer atom; site 1; (*Si)₂(*SiH)SiH; bond to *SiH (a dimer bond)", "note": "Its own record lists a doubt.", "r²SCAN+rVV10": 1.55, "CCSD(T) on a cluster": 1.83, "HSE06-D3(BJ)": 1.61, "rev-vdW-DF2": 1.44, "RPBE": 1.5, "ωB97M-V": 1.71}, {"member": "Si(111), with one H on each top Si atom; site 1; (*Si)₃SiH; bond to *Si (a back bond)", "r²SCAN+rVV10": 1.81, "CCSD(T) on a cluster": 2.21, "HSE06-D3(BJ)": 2.02, "rev-vdW-DF2": 1.76, "RPBE": 1.95, "ωB97M-V": 2.06}, {"member": "Si₀.₅Ge₀.₅(100)-(2×1), with one H on each dimer atom; site 1; (*Ge)₂(*SiH)GeH; bond to *Ge (a back bond)", "note": "Its own record lists a doubt.", "r²SCAN+rVV10": 1.7, "HSE06-D3(BJ)": 1.85, "rev-vdW-DF2": 1.56, "RPBE": 1.63, "ωB97M-V": 1.92}, {"member": "Si₀.₅Ge₀.₅(100)-(2×1), with one H on each dimer atom; site 1; (*Ge)₂(*SiH)GeH; bond to *SiH (a dimer bond)", "note": "Its own record lists a doubt.", "r²SCAN+rVV10": 1.59, "HSE06-D3(BJ)": 1.62, "rev-vdW-DF2": 1.41, "RPBE": 1.45, "ωB97M-V": 1.79}, {"member": "Si₀.₅Ge₀.₅(100)-(2×1), with one H on each dimer atom; site 2; (*Ge)(*GeH)(*Si)SiH; bond to *GeH (a dimer bond)", "note": "Its own record lists a doubt.", "r²SCAN+rVV10": 1.46, "HSE06-D3(BJ)": 1.55, "rev-vdW-DF2": 1.32, "RPBE": 1.39, "ωB97M-V": 1.62}, {"member": "Si₀.₅Ge₀.₅(100)-(2×1), with one H on each dimer atom; site 3; (*Si)₂(*SiH)GeH; bond to *Si (a back bond)", "note": "Its own record lists a doubt.", "r²SCAN+rVV10": 1.84, "CCSD(T) on a cluster": 2.23, "HSE06-D3(BJ)": 1.97, "rev-vdW-DF2": 1.71, "RPBE": 1.77, "ωB97M-V": 2.08}, {"member": "Si₀.₅Ge₀.₅(100)-(2×1), with one H on each dimer atom; site 3; (*Si)₂(*SiH)GeH; bond to *SiH (a dimer bond)", "note": "Its own record lists a doubt.", "r²SCAN+rVV10": 1.63, "HSE06-D3(BJ)": 1.66, "rev-vdW-DF2": 1.45, "RPBE": 1.5, "ωB97M-V": 1.82}, {"member": "Si₀.₅Ge₀.₅(100)-(2×1), with one H on each dimer atom; site 4; (*Ge)₂(*GeH)SiH; bond to *GeH (a dimer bond)", "note": "Its own record lists a doubt.", "r²SCAN+rVV10": 1.45, "HSE06-D3(BJ)": 1.54, "rev-vdW-DF2": 1.32, "RPBE": 1.4, "ωB97M-V": 1.61}], "agreement": {"margin": 0.03, "all methods but CCSD(T) on a cluster and RPBE": {"on_each_member's_sign": {"agree": 9, "disagree": 0}, "on_each_pair's_order": {"agree": 29, "disagree": 0, "too_close_to_tell": 7}}, "all methods": {"on_each_member's_sign": {"agree": 9, "disagree": 0}, "on_each_pair's_order": {"agree": 29, "disagree": 2, "too_close_to_tell": 5}}, "HSE06-D3(BJ) against r²SCAN+rVV10": {"on_each_member's_sign": {"agree": 9, "disagree": 0}, "on_each_pair's_order": {"agree": 31, "disagree": 0, "too_close_to_tell": 5}, "mean_difference": 0.109, "mean_absolute_difference_as_percent_of_the_mean_size": 6.7, "mean_absolute_difference_in_changes_between_members_as_percent_of_their_mean_size": 48.0}, "rev-vdW-DF2 against r²SCAN+rVV10": {"on_each_member's_sign": {"agree": 9, "disagree": 0}, "on_each_pair's_order": {"agree": 30, "disagree": 0, "too_close_to_tell": 6}, "mean_difference": -0.13, "mean_absolute_difference_as_percent_of_the_mean_size": 8.0, "mean_absolute_difference_in_changes_between_members_as_percent_of_their_mean_size": 27.0}, "ωB97M-V against r²SCAN+rVV10": {"on_each_member's_sign": {"agree": 9, "disagree": 0}, "on_each_pair's_order": {"agree": 32, "disagree": 0, "too_close_to_tell": 4}, "mean_difference": 0.199, "mean_absolute_difference_as_percent_of_the_mean_size": 12.2, "mean_absolute_difference_in_changes_between_members_as_percent_of_their_mean_size": 25.0}, "RPBE against r²SCAN+rVV10": {"on_each_member's_sign": {"agree": 9, "disagree": 0}, "on_each_pair's_order": {"agree": 30, "disagree": 2, "too_close_to_tell": 4}, "mean_difference": -0.0411, "mean_absolute_difference_as_percent_of_the_mean_size": 5.4, "mean_absolute_difference_in_changes_between_members_as_percent_of_their_mean_size": 60.1}, "CCSD(T) on a cluster against r²SCAN+rVV10": {"on_each_member's_sign": {"agree": 4, "disagree": 0}, "on_each_pair's_order": {"agree": 5, "disagree": 0, "too_close_to_tell": 1}, "mean_difference": 0.352, "mean_absolute_difference_as_percent_of_the_mean_size": 20.6, "mean_absolute_difference_in_changes_between_members_as_percent_of_their_mean_size": 39.4}}}, {"quantity": "the largest rise on the whole way from the reactants to the products, any desorption included, in eV", "methods_and_checks": [{"for": ["Si(100)-(2×1), with one H on each dimer atom; site 1; (*Si)₂(*SiH)SiH; bond to *Si (a back bond)", "Si(100)-(2×1), with one H on each dimer atom; site 1; (*Si)₂(*SiH)SiH; bond to *SiH (a dimer bond)", "Si(111), with one H on each top Si atom; site 1; (*Si)₃SiH; bond to *Si (a back bond)", "Si₀.₅Ge₀.₅(100)-(2×1), with one H on each dimer atom; site 3; (*Si)₂(*SiH)GeH; bond to *Si (a back bond)"], "about": "Plane-wave PAW DFT on slabs in the DFT code, with no zero-point terms. A learned potential proposed the structures, r²SCAN+rVV10 converged them, and any other method is a single point on those. Where 17 saddles from the same search were set against experiments, mostly for small molecules on silicon and metals, r²SCAN+rVV10's energy from the gas was off by 0.38 eV on average (70% of their mean size), and too low in 16. Against seven measured activation energies of eliminations from silanes, halodisilanes and germanes in the gas, r²SCAN+rVV10 with zero-point terms was off by 0.18 eV on average (8%), and missed our mark on the changes between like reactions (0.28 eV off, or about 100% of their mean size). On those molecules ωB97M-V (7%) and CCSD(T) (5%) met our marks. The highest step of one atom's removal didn't predict the measured activation energies of eight whole etches of Si and SiO₂, and missed our mark. Three of those, all by halogens or their atoms, had a stage for which no path to a stable product was found, and the other five were off by 0.8 eV on average (about 80%). RPBE has no dispersion term, so can put a state that dispersion binds, as it does a large adsorbed molecule, far too high. The methods' agreement is therefore also counted without it. A value “on a cluster” is a hybrid's on the slab, corrected to the named method on a cluster that is cut from it, and so isn't independent of that hybrid's."}, {"for": ["Si₀.₅Ge₀.₅(100)-(2×1), with one H on each dimer atom; site 1; (*Ge)₂(*SiH)GeH; bond to *Ge (a back bond)", "Si₀.₅Ge₀.₅(100)-(2×1), with one H on each dimer atom; site 1; (*Ge)₂(*SiH)GeH; bond to *SiH (a dimer bond)", "Si₀.₅Ge₀.₅(100)-(2×1), with one H on each dimer atom; site 2; (*Ge)(*GeH)(*Si)SiH; bond to *GeH (a dimer bond)", "Si₀.₅Ge₀.₅(100)-(2×1), with one H on each dimer atom; site 3; (*Si)₂(*SiH)GeH; bond to *SiH (a dimer bond)", "Si₀.₅Ge₀.₅(100)-(2×1), with one H on each dimer atom; site 4; (*Ge)₂(*GeH)SiH; bond to *GeH (a dimer bond)"], "about": "Plane-wave PAW DFT on slabs in the DFT code, with no zero-point terms. A learned potential proposed the structures, r²SCAN+rVV10 converged them, and any other method is a single point on those. Where 17 saddles from the same search were set against experiments, mostly for small molecules on silicon and metals, r²SCAN+rVV10's energy from the gas was off by 0.38 eV on average (70% of their mean size), and too low in 16. Against seven measured activation energies of eliminations from silanes, halodisilanes and germanes in the gas, r²SCAN+rVV10 with zero-point terms was off by 0.18 eV on average (8%), and missed our mark on the changes between like reactions (0.28 eV off, or about 100% of their mean size). On those molecules ωB97M-V (7%) and CCSD(T) (5%) met our marks. The highest step of one atom's removal didn't predict the measured activation energies of eight whole etches of Si and SiO₂, and missed our mark. Three of those, all by halogens or their atoms, had a stage for which no path to a stable product was found, and the other five were off by 0.8 eV on average (about 80%). RPBE has no dispersion term, so can put a state that dispersion binds, as it does a large adsorbed molecule, far too high. The methods' agreement is therefore also counted without it."}], "members": [{"member": "Si(100)-(2×1), with one H on each dimer atom; site 1; (*Si)₂(*SiH)SiH; bond to *Si (a back bond)", "note": "Its own record lists a doubt.", "r²SCAN+rVV10": 1.64, "CCSD(T) on a cluster": 1.98, "HSE06-D3(BJ)": 1.83, "rev-vdW-DF2": 1.53, "RPBE": 1.75, "ωB97M-V": 1.85}, {"member": "Si(100)-(2×1), with one H on each dimer atom; site 1; (*Si)₂(*SiH)SiH; bond to *SiH (a dimer bond)", "note": "Its own record lists a doubt.", "r²SCAN+rVV10": 1.55, "CCSD(T) on a cluster": 1.83, "HSE06-D3(BJ)": 1.61, "rev-vdW-DF2": 1.44, "RPBE": 1.54, "ωB97M-V": 1.71}, {"member": "Si(111), with one H on each top Si atom; site 1; (*Si)₃SiH; bond to *Si (a back bond)", "r²SCAN+rVV10": 1.81, "CCSD(T) on a cluster": 2.21, "HSE06-D3(BJ)": 2.02, "rev-vdW-DF2": 1.76, "RPBE": 1.95, "ωB97M-V": 2.06}, {"member": "Si₀.₅Ge₀.₅(100)-(2×1), with one H on each dimer atom; site 1; (*Ge)₂(*SiH)GeH; bond to *Ge (a back bond)", "note": "Its own record lists a doubt.", "r²SCAN+rVV10": 1.7, "HSE06-D3(BJ)": 1.85, "rev-vdW-DF2": 1.56, "RPBE": 1.68, "ωB97M-V": 1.92}, {"member": "Si₀.₅Ge₀.₅(100)-(2×1), with one H on each dimer atom; site 1; (*Ge)₂(*SiH)GeH; bond to *SiH (a dimer bond)", "note": "Its own record lists a doubt.", "r²SCAN+rVV10": 1.59, "HSE06-D3(BJ)": 1.62, "rev-vdW-DF2": 1.41, "RPBE": 1.49, "ωB97M-V": 1.79}, {"member": "Si₀.₅Ge₀.₅(100)-(2×1), with one H on each dimer atom; site 2; (*Ge)(*GeH)(*Si)SiH; bond to *GeH (a dimer bond)", "note": "Its own record lists a doubt.", "r²SCAN+rVV10": 1.46, "HSE06-D3(BJ)": 1.55, "rev-vdW-DF2": 1.32, "RPBE": 1.43, "ωB97M-V": 1.62}, {"member": "Si₀.₅Ge₀.₅(100)-(2×1), with one H on each dimer atom; site 3; (*Si)₂(*SiH)GeH; bond to *Si (a back bond)", "note": "Its own record lists a doubt.", "r²SCAN+rVV10": 1.84, "CCSD(T) on a cluster": 2.23, "HSE06-D3(BJ)": 1.97, "rev-vdW-DF2": 1.71, "RPBE": 1.81, "ωB97M-V": 2.08}, {"member": "Si₀.₅Ge₀.₅(100)-(2×1), with one H on each dimer atom; site 3; (*Si)₂(*SiH)GeH; bond to *SiH (a dimer bond)", "note": "Its own record lists a doubt.", "r²SCAN+rVV10": 1.63, "HSE06-D3(BJ)": 1.66, "rev-vdW-DF2": 1.45, "RPBE": 1.53, "ωB97M-V": 1.82}, {"member": "Si₀.₅Ge₀.₅(100)-(2×1), with one H on each dimer atom; site 4; (*Ge)₂(*GeH)SiH; bond to *GeH (a dimer bond)", "note": "Its own record lists a doubt.", "r²SCAN+rVV10": 1.45, "HSE06-D3(BJ)": 1.54, "rev-vdW-DF2": 1.32, "RPBE": 1.44, "ωB97M-V": 1.61}], "agreement": {"margin": 0.03, "all methods but CCSD(T) on a cluster and RPBE": {"on_each_member's_sign": {"agree": 9, "disagree": 0}, "on_each_pair's_order": {"agree": 29, "disagree": 0, "too_close_to_tell": 7}}, "all methods": {"on_each_member's_sign": {"agree": 9, "disagree": 0}, "on_each_pair's_order": {"agree": 29, "disagree": 2, "too_close_to_tell": 5}}, "HSE06-D3(BJ) against r²SCAN+rVV10": {"on_each_member's_sign": {"agree": 9, "disagree": 0}, "on_each_pair's_order": {"agree": 31, "disagree": 0, "too_close_to_tell": 5}, "mean_difference": 0.109, "mean_absolute_difference_as_percent_of_the_mean_size": 6.7, "mean_absolute_difference_in_changes_between_members_as_percent_of_their_mean_size": 48.0}, "rev-vdW-DF2 against r²SCAN+rVV10": {"on_each_member's_sign": {"agree": 9, "disagree": 0}, "on_each_pair's_order": {"agree": 30, "disagree": 0, "too_close_to_tell": 6}, "mean_difference": -0.13, "mean_absolute_difference_as_percent_of_the_mean_size": 8.0, "mean_absolute_difference_in_changes_between_members_as_percent_of_their_mean_size": 27.0}, "ωB97M-V against r²SCAN+rVV10": {"on_each_member's_sign": {"agree": 9, "disagree": 0}, "on_each_pair's_order": {"agree": 32, "disagree": 0, "too_close_to_tell": 4}, "mean_difference": 0.199, "mean_absolute_difference_as_percent_of_the_mean_size": 12.2, "mean_absolute_difference_in_changes_between_members_as_percent_of_their_mean_size": 25.0}, "RPBE against r²SCAN+rVV10": {"on_each_member's_sign": {"agree": 9, "disagree": 0}, "on_each_pair's_order": {"agree": 30, "disagree": 2, "too_close_to_tell": 4}, "mean_difference": -0.00556, "mean_absolute_difference_as_percent_of_the_mean_size": 3.7, "mean_absolute_difference_in_changes_between_members_as_percent_of_their_mean_size": 55.7}, "CCSD(T) on a cluster against r²SCAN+rVV10": {"on_each_member's_sign": {"agree": 4, "disagree": 0}, "on_each_pair's_order": {"agree": 5, "disagree": 0, "too_close_to_tell": 1}, "mean_difference": 0.352, "mean_absolute_difference_as_percent_of_the_mean_size": 20.6, "mean_absolute_difference_in_changes_between_members_as_percent_of_their_mean_size": 39.4}}}, {"quantity": "the saddle's energy from the gas, in eV", "methods_and_checks": [{"for": ["Si(100)-(2×1), with one H on each dimer atom; site 1; (*Si)₂(*SiH)SiH; bond to *Si (a back bond)", "Si(100)-(2×1), with one H on each dimer atom; site 1; (*Si)₂(*SiH)SiH; bond to *SiH (a dimer bond)", "Si(111), with one H on each top Si atom; site 1; (*Si)₃SiH; bond to *Si (a back bond)", "Si₀.₅Ge₀.₅(100)-(2×1), with one H on each dimer atom; site 3; (*Si)₂(*SiH)GeH; bond to *Si (a back bond)"], "about": "Plane-wave PAW DFT on slabs in the DFT code, with no zero-point terms. A learned potential proposed the structures, r²SCAN+rVV10 converged them, and any other method is a single point on those. Where 17 saddles from the same search were set against experiments, mostly for small molecules on silicon and metals, r²SCAN+rVV10's energy from the gas was off by 0.38 eV on average (70% of their mean size), and too low in 16. Against seven measured activation energies of eliminations from silanes, halodisilanes and germanes in the gas, r²SCAN+rVV10 with zero-point terms was off by 0.18 eV on average (8%), and missed our mark on the changes between like reactions (0.28 eV off, or about 100% of their mean size). On those molecules ωB97M-V (7%) and CCSD(T) (5%) met our marks. The highest step of one atom's removal didn't predict the measured activation energies of eight whole etches of Si and SiO₂, and missed our mark. Three of those, all by halogens or their atoms, had a stage for which no path to a stable product was found, and the other five were off by 0.8 eV on average (about 80%). RPBE has no dispersion term, so can put a state that dispersion binds, as it does a large adsorbed molecule, far too high. The methods' agreement is therefore also counted without it. A value “on a cluster” is a hybrid's on the slab, corrected to the named method on a cluster that is cut from it, and so isn't independent of that hybrid's."}, {"for": ["Si₀.₅Ge₀.₅(100)-(2×1), with one H on each dimer atom; site 1; (*Ge)₂(*SiH)GeH; bond to *Ge (a back bond)", "Si₀.₅Ge₀.₅(100)-(2×1), with one H on each dimer atom; site 1; (*Ge)₂(*SiH)GeH; bond to *SiH (a dimer bond)", "Si₀.₅Ge₀.₅(100)-(2×1), with one H on each dimer atom; site 2; (*Ge)(*GeH)(*Si)SiH; bond to *GeH (a dimer bond)", "Si₀.₅Ge₀.₅(100)-(2×1), with one H on each dimer atom; site 3; (*Si)₂(*SiH)GeH; bond to *SiH (a dimer bond)", "Si₀.₅Ge₀.₅(100)-(2×1), with one H on each dimer atom; site 4; (*Ge)₂(*GeH)SiH; bond to *GeH (a dimer bond)"], "about": "Plane-wave PAW DFT on slabs in the DFT code, with no zero-point terms. A learned potential proposed the structures, r²SCAN+rVV10 converged them, and any other method is a single point on those. Where 17 saddles from the same search were set against experiments, mostly for small molecules on silicon and metals, r²SCAN+rVV10's energy from the gas was off by 0.38 eV on average (70% of their mean size), and too low in 16. Against seven measured activation energies of eliminations from silanes, halodisilanes and germanes in the gas, r²SCAN+rVV10 with zero-point terms was off by 0.18 eV on average (8%), and missed our mark on the changes between like reactions (0.28 eV off, or about 100% of their mean size). On those molecules ωB97M-V (7%) and CCSD(T) (5%) met our marks. The highest step of one atom's removal didn't predict the measured activation energies of eight whole etches of Si and SiO₂, and missed our mark. Three of those, all by halogens or their atoms, had a stage for which no path to a stable product was found, and the other five were off by 0.8 eV on average (about 80%). RPBE has no dispersion term, so can put a state that dispersion binds, as it does a large adsorbed molecule, far too high. The methods' agreement is therefore also counted without it."}], "members": [{"member": "Si(100)-(2×1), with one H on each dimer atom; site 1; (*Si)₂(*SiH)SiH; bond to *Si (a back bond)", "note": "Its own record lists a doubt.", "r²SCAN+rVV10": 1.41, "CCSD(T) on a cluster": 1.81, "HSE06-D3(BJ)": 1.65, "rev-vdW-DF2": 1.34, "RPBE": 1.75, "ωB97M-V": 1.64}, {"member": "Si(100)-(2×1), with one H on each dimer atom; site 1; (*Si)₂(*SiH)SiH; bond to *SiH (a dimer bond)", "note": "Its own record lists a doubt.", "r²SCAN+rVV10": 1.32, "CCSD(T) on a cluster": 1.64, "HSE06-D3(BJ)": 1.43, "rev-vdW-DF2": 1.25, "RPBE": 1.54, "ωB97M-V": 1.5}, {"member": "Si(111), with one H on each top Si atom; site 1; (*Si)₃SiH; bond to *Si (a back bond)", "r²SCAN+rVV10": 1.67, "CCSD(T) on a cluster": 2.12, "HSE06-D3(BJ)": 1.88, "rev-vdW-DF2": 1.63, "RPBE": 1.98, "ωB97M-V": 1.95}, {"member": "Si₀.₅Ge₀.₅(100)-(2×1), with one H on each dimer atom; site 1; (*Ge)₂(*SiH)GeH; bond to *Ge (a back bond)", "note": "Its own record lists a doubt.", "r²SCAN+rVV10": 1.47, "HSE06-D3(BJ)": 1.66, "rev-vdW-DF2": 1.38, "RPBE": 1.68, "ωB97M-V": 1.71}, {"member": "Si₀.₅Ge₀.₅(100)-(2×1), with one H on each dimer atom; site 1; (*Ge)₂(*SiH)GeH; bond to *SiH (a dimer bond)", "note": "Its own record lists a doubt.", "r²SCAN+rVV10": 1.35, "HSE06-D3(BJ)": 1.43, "rev-vdW-DF2": 1.22, "RPBE": 1.49, "ωB97M-V": 1.57}, {"member": "Si₀.₅Ge₀.₅(100)-(2×1), with one H on each dimer atom; site 2; (*Ge)(*GeH)(*Si)SiH; bond to *GeH (a dimer bond)", "note": "Its own record lists a doubt.", "r²SCAN+rVV10": 1.23, "HSE06-D3(BJ)": 1.35, "rev-vdW-DF2": 1.13, "RPBE": 1.43, "ωB97M-V": 1.4}, {"member": "Si₀.₅Ge₀.₅(100)-(2×1), with one H on each dimer atom; site 3; (*Si)₂(*SiH)GeH; bond to *Si (a back bond)", "note": "Its own record lists a doubt.", "r²SCAN+rVV10": 1.61, "CCSD(T) on a cluster": 2.05, "HSE06-D3(BJ)": 1.78, "rev-vdW-DF2": 1.52, "RPBE": 1.81, "ωB97M-V": 1.87}, {"member": "Si₀.₅Ge₀.₅(100)-(2×1), with one H on each dimer atom; site 3; (*Si)₂(*SiH)GeH; bond to *SiH (a dimer bond)", "note": "Its own record lists a doubt.", "r²SCAN+rVV10": 1.39, "HSE06-D3(BJ)": 1.47, "rev-vdW-DF2": 1.26, "RPBE": 1.53, "ωB97M-V": 1.61}, {"member": "Si₀.₅Ge₀.₅(100)-(2×1), with one H on each dimer atom; site 4; (*Ge)₂(*GeH)SiH; bond to *GeH (a dimer bond)", "note": "Its own record lists a doubt.", "r²SCAN+rVV10": 1.22, "HSE06-D3(BJ)": 1.36, "rev-vdW-DF2": 1.14, "RPBE": 1.44, "ωB97M-V": 1.4}], "agreement": {"margin": 0.03, "all methods but CCSD(T) on a cluster and RPBE": {"on_each_member's_sign": {"agree": 9, "disagree": 0}, "on_each_pair's_order": {"agree": 31, "disagree": 0, "too_close_to_tell": 5}}, "all methods": {"on_each_member's_sign": {"agree": 9, "disagree": 0}, "on_each_pair's_order": {"agree": 31, "disagree": 2, "too_close_to_tell": 3}}, "HSE06-D3(BJ) against r²SCAN+rVV10": {"on_each_member's_sign": {"agree": 9, "disagree": 0}, "on_each_pair's_order": {"agree": 32, "disagree": 0, "too_close_to_tell": 4}, "mean_difference": 0.149, "mean_absolute_difference_as_percent_of_the_mean_size": 10.6, "mean_absolute_difference_in_changes_between_members_as_percent_of_their_mean_size": 37.6}, "rev-vdW-DF2 against r²SCAN+rVV10": {"on_each_member's_sign": {"agree": 9, "disagree": 0}, "on_each_pair's_order": {"agree": 32, "disagree": 0, "too_close_to_tell": 4}, "mean_difference": -0.0889, "mean_absolute_difference_as_percent_of_the_mean_size": 6.3, "mean_absolute_difference_in_changes_between_members_as_percent_of_their_mean_size": 18.5}, "ωB97M-V against r²SCAN+rVV10": {"on_each_member's_sign": {"agree": 9, "disagree": 0}, "on_each_pair's_order": {"agree": 33, "disagree": 0, "too_close_to_tell": 3}, "mean_difference": 0.22, "mean_absolute_difference_as_percent_of_the_mean_size": 15.6, "mean_absolute_difference_in_changes_between_members_as_percent_of_their_mean_size": 24.5}, "RPBE against r²SCAN+rVV10": {"on_each_member's_sign": {"agree": 9, "disagree": 0}, "on_each_pair's_order": {"agree": 31, "disagree": 1, "too_close_to_tell": 4}, "mean_difference": 0.22, "mean_absolute_difference_as_percent_of_the_mean_size": 15.6, "mean_absolute_difference_in_changes_between_members_as_percent_of_their_mean_size": 41.5}, "CCSD(T) on a cluster against r²SCAN+rVV10": {"on_each_member's_sign": {"agree": 4, "disagree": 0}, "on_each_pair's_order": {"agree": 6, "disagree": 0}, "mean_difference": 0.402, "mean_absolute_difference_as_percent_of_the_mean_size": 26.8, "mean_absolute_difference_in_changes_between_members_as_percent_of_their_mean_size": 34.4}}}, {"quantity": "the adsorption energy, in eV", "methods_and_checks": [{"for": ["Si(100)-(2×1), with one H on each dimer atom; site 1; (*Si)₂(*SiH)SiH; bond to *Si (a back bond)", "Si(100)-(2×1), with one H on each dimer atom; site 1; (*Si)₂(*SiH)SiH; bond to *SiH (a dimer bond)", "Si(111), with one H on each top Si atom; site 1; (*Si)₃SiH; bond to *Si (a back bond)", "Si₀.₅Ge₀.₅(100)-(2×1), with one H on each dimer atom; site 3; (*Si)₂(*SiH)GeH; bond to *Si (a back bond)"], "about": "Plane-wave PAW DFT on slabs in the DFT code, with no zero-point terms. A learned potential proposed the structures, r²SCAN+rVV10 converged them, and any other method is a single point on those. Where 17 saddles from the same search were set against experiments, mostly for small molecules on silicon and metals, r²SCAN+rVV10's energy from the gas was off by 0.38 eV on average (70% of their mean size), and too low in 16. Against seven measured activation energies of eliminations from silanes, halodisilanes and germanes in the gas, r²SCAN+rVV10 with zero-point terms was off by 0.18 eV on average (8%), and missed our mark on the changes between like reactions (0.28 eV off, or about 100% of their mean size). On those molecules ωB97M-V (7%) and CCSD(T) (5%) met our marks. The highest step of one atom's removal didn't predict the measured activation energies of eight whole etches of Si and SiO₂, and missed our mark. Three of those, all by halogens or their atoms, had a stage for which no path to a stable product was found, and the other five were off by 0.8 eV on average (about 80%). RPBE has no dispersion term, so can put a state that dispersion binds, as it does a large adsorbed molecule, far too high. The methods' agreement is therefore also counted without it. A value “on a cluster” is a hybrid's on the slab, corrected to the named method on a cluster that is cut from it, and so isn't independent of that hybrid's."}, {"for": ["Si₀.₅Ge₀.₅(100)-(2×1), with one H on each dimer atom; site 1; (*Ge)₂(*SiH)GeH; bond to *Ge (a back bond)", "Si₀.₅Ge₀.₅(100)-(2×1), with one H on each dimer atom; site 1; (*Ge)₂(*SiH)GeH; bond to *SiH (a dimer bond)", "Si₀.₅Ge₀.₅(100)-(2×1), with one H on each dimer atom; site 2; (*Ge)(*GeH)(*Si)SiH; bond to *GeH (a dimer bond)", "Si₀.₅Ge₀.₅(100)-(2×1), with one H on each dimer atom; site 3; (*Si)₂(*SiH)GeH; bond to *SiH (a dimer bond)", "Si₀.₅Ge₀.₅(100)-(2×1), with one H on each dimer atom; site 4; (*Ge)₂(*GeH)SiH; bond to *GeH (a dimer bond)"], "about": "Plane-wave PAW DFT on slabs in the DFT code, with no zero-point terms. A learned potential proposed the structures, r²SCAN+rVV10 converged them, and any other method is a single point on those. Where 17 saddles from the same search were set against experiments, mostly for small molecules on silicon and metals, r²SCAN+rVV10's energy from the gas was off by 0.38 eV on average (70% of their mean size), and too low in 16. Against seven measured activation energies of eliminations from silanes, halodisilanes and germanes in the gas, r²SCAN+rVV10 with zero-point terms was off by 0.18 eV on average (8%), and missed our mark on the changes between like reactions (0.28 eV off, or about 100% of their mean size). On those molecules ωB97M-V (7%) and CCSD(T) (5%) met our marks. The highest step of one atom's removal didn't predict the measured activation energies of eight whole etches of Si and SiO₂, and missed our mark. Three of those, all by halogens or their atoms, had a stage for which no path to a stable product was found, and the other five were off by 0.8 eV on average (about 80%). RPBE has no dispersion term, so can put a state that dispersion binds, as it does a large adsorbed molecule, far too high. The methods' agreement is therefore also counted without it."}], "members": [{"member": "Si(100)-(2×1), with one H on each dimer atom; site 1; (*Si)₂(*SiH)SiH; bond to *Si (a back bond)", "note": "Its own record lists a doubt.", "r²SCAN+rVV10": -0.23, "CCSD(T) on a cluster": -0.17, "HSE06-D3(BJ)": -0.19, "rev-vdW-DF2": -0.19, "RPBE": 0.04, "ωB97M-V": -0.21}, {"member": "Si(100)-(2×1), with one H on each dimer atom; site 1; (*Si)₂(*SiH)SiH; bond to *SiH (a dimer bond)", "note": "Its own record lists a doubt.", "r²SCAN+rVV10": -0.23, "CCSD(T) on a cluster": -0.18, "HSE06-D3(BJ)": -0.19, "rev-vdW-DF2": -0.19, "RPBE": 0.04, "ωB97M-V": -0.21}, {"member": "Si(111), with one H on each top Si atom; site 1; (*Si)₃SiH; bond to *Si (a back bond)", "r²SCAN+rVV10": -0.14, "CCSD(T) on a cluster": -0.1, "HSE06-D3(BJ)": -0.13, "rev-vdW-DF2": -0.13, "RPBE": 0.02, "ωB97M-V": -0.11}, {"member": "Si₀.₅Ge₀.₅(100)-(2×1), with one H on each dimer atom; site 1; (*Ge)₂(*SiH)GeH; bond to *Ge (a back bond)", "note": "Its own record lists a doubt.", "r²SCAN+rVV10": -0.23, "HSE06-D3(BJ)": -0.18, "rev-vdW-DF2": -0.18, "RPBE": 0.05, "ωB97M-V": -0.21}, {"member": "Si₀.₅Ge₀.₅(100)-(2×1), with one H on each dimer atom; site 1; (*Ge)₂(*SiH)GeH; bond to *SiH (a dimer bond)", "note": "Its own record lists a doubt.", "r²SCAN+rVV10": -0.24, "HSE06-D3(BJ)": -0.19, "rev-vdW-DF2": -0.2, "RPBE": 0.03, "ωB97M-V": -0.22}, {"member": "Si₀.₅Ge₀.₅(100)-(2×1), with one H on each dimer atom; site 2; (*Ge)(*GeH)(*Si)SiH; bond to *GeH (a dimer bond)", "note": "Its own record lists a doubt.", "r²SCAN+rVV10": -0.24, "HSE06-D3(BJ)": -0.19, "rev-vdW-DF2": -0.19, "RPBE": 0.04, "ωB97M-V": -0.21}, {"member": "Si₀.₅Ge₀.₅(100)-(2×1), with one H on each dimer atom; site 3; (*Si)₂(*SiH)GeH; bond to *Si (a back bond)", "note": "Its own record lists a doubt.", "r²SCAN+rVV10": -0.23, "CCSD(T) on a cluster": -0.18, "HSE06-D3(BJ)": -0.19, "rev-vdW-DF2": -0.19, "RPBE": 0.04, "ωB97M-V": -0.21}, {"member": "Si₀.₅Ge₀.₅(100)-(2×1), with one H on each dimer atom; site 3; (*Si)₂(*SiH)GeH; bond to *SiH (a dimer bond)", "note": "Its own record lists a doubt.", "r²SCAN+rVV10": -0.24, "HSE06-D3(BJ)": -0.19, "rev-vdW-DF2": -0.2, "RPBE": 0.03, "ωB97M-V": -0.22}, {"member": "Si₀.₅Ge₀.₅(100)-(2×1), with one H on each dimer atom; site 4; (*Ge)₂(*GeH)SiH; bond to *GeH (a dimer bond)", "note": "Its own record lists a doubt.", "r²SCAN+rVV10": -0.23, "HSE06-D3(BJ)": -0.19, "rev-vdW-DF2": -0.18, "RPBE": 0.04, "ωB97M-V": -0.21}], "agreement": {"margin": 0.03, "all methods but CCSD(T) on a cluster and RPBE": {"on_each_member's_sign": {"agree": 9, "disagree": 0}, "on_each_pair's_order": {"agree": 8, "disagree": 0, "too_close_to_tell": 28}}, "all methods": {"on_each_member's_sign": {"agree": 0, "disagree": 6, "too_close_to_tell": 3}, "on_each_pair's_order": {"agree": 0, "disagree": 0, "too_close_to_tell": 36}}, "HSE06-D3(BJ) against r²SCAN+rVV10": {"on_each_member's_sign": {"agree": 9, "disagree": 0}, "on_each_pair's_order": {"agree": 8, "disagree": 0, "too_close_to_tell": 28}, "mean_difference": 0.0411, "mean_absolute_difference_as_percent_of_the_mean_size": 18.4, "mean_absolute_difference_in_changes_between_members_as_percent_of_their_mean_size": null}, "rev-vdW-DF2 against r²SCAN+rVV10": {"on_each_member's_sign": {"agree": 9, "disagree": 0}, "on_each_pair's_order": {"agree": 8, "disagree": 0, "too_close_to_tell": 28}, "mean_difference": 0.04, "mean_absolute_difference_as_percent_of_the_mean_size": 17.9, "mean_absolute_difference_in_changes_between_members_as_percent_of_their_mean_size": null}, "ωB97M-V against r²SCAN+rVV10": {"on_each_member's_sign": {"agree": 9, "disagree": 0}, "on_each_pair's_order": {"agree": 8, "disagree": 0, "too_close_to_tell": 28}, "mean_difference": 0.0222, "mean_absolute_difference_as_percent_of_the_mean_size": 10.0, "mean_absolute_difference_in_changes_between_members_as_percent_of_their_mean_size": null}, "RPBE against r²SCAN+rVV10": {"on_each_member's_sign": {"agree": 0, "disagree": 6, "too_close_to_tell": 3}, "on_each_pair's_order": {"agree": 0, "disagree": 0, "too_close_to_tell": 36}, "mean_difference": 0.26, "mean_absolute_difference_as_percent_of_the_mean_size": 116.4, "mean_absolute_difference_in_changes_between_members_as_percent_of_their_mean_size": null}, "CCSD(T) on a cluster against r²SCAN+rVV10": {"on_each_member's_sign": {"agree": 4, "disagree": 0}, "on_each_pair's_order": {"agree": 3, "disagree": 0, "too_close_to_tell": 3}, "mean_difference": 0.05, "mean_absolute_difference_as_percent_of_the_mean_size": 24.1, "mean_absolute_difference_in_changes_between_members_as_percent_of_their_mean_size": 22.2}}}, {"quantity": "the reaction energy, in eV", "methods_and_checks": [{"for": ["Si(100)-(2×1), with one H on each dimer atom; site 1; (*Si)₂(*SiH)SiH; bond to *Si (a back bond)", "Si(100)-(2×1), with one H on each dimer atom; site 1; (*Si)₂(*SiH)SiH; bond to *SiH (a dimer bond)", "Si(111), with one H on each top Si atom; site 1; (*Si)₃SiH; bond to *Si (a back bond)", "Si₀.₅Ge₀.₅(100)-(2×1), with one H on each dimer atom; site 3; (*Si)₂(*SiH)GeH; bond to *Si (a back bond)"], "about": "Plane-wave PAW DFT on slabs in the DFT code, with no zero-point terms. A learned potential proposed the structures, r²SCAN+rVV10 converged them, and any other method is a single point on those. Where 17 saddles from the same search were set against experiments, mostly for small molecules on silicon and metals, r²SCAN+rVV10's energy from the gas was off by 0.38 eV on average (70% of their mean size), and too low in 16. Against seven measured activation energies of eliminations from silanes, halodisilanes and germanes in the gas, r²SCAN+rVV10 with zero-point terms was off by 0.18 eV on average (8%), and missed our mark on the changes between like reactions (0.28 eV off, or about 100% of their mean size). On those molecules ωB97M-V (7%) and CCSD(T) (5%) met our marks. The highest step of one atom's removal didn't predict the measured activation energies of eight whole etches of Si and SiO₂, and missed our mark. Three of those, all by halogens or their atoms, had a stage for which no path to a stable product was found, and the other five were off by 0.8 eV on average (about 80%). RPBE has no dispersion term, so can put a state that dispersion binds, as it does a large adsorbed molecule, far too high. The methods' agreement is therefore also counted without it. A value “on a cluster” is a hybrid's on the slab, corrected to the named method on a cluster that is cut from it, and so isn't independent of that hybrid's."}, {"for": ["Si₀.₅Ge₀.₅(100)-(2×1), with one H on each dimer atom; site 1; (*Ge)₂(*SiH)GeH; bond to *Ge (a back bond)", "Si₀.₅Ge₀.₅(100)-(2×1), with one H on each dimer atom; site 1; (*Ge)₂(*SiH)GeH; bond to *SiH (a dimer bond)", "Si₀.₅Ge₀.₅(100)-(2×1), with one H on each dimer atom; site 2; (*Ge)(*GeH)(*Si)SiH; bond to *GeH (a dimer bond)", "Si₀.₅Ge₀.₅(100)-(2×1), with one H on each dimer atom; site 3; (*Si)₂(*SiH)GeH; bond to *SiH (a dimer bond)", "Si₀.₅Ge₀.₅(100)-(2×1), with one H on each dimer atom; site 4; (*Ge)₂(*GeH)SiH; bond to *GeH (a dimer bond)"], "about": "Plane-wave PAW DFT on slabs in the DFT code, with no zero-point terms. A learned potential proposed the structures, r²SCAN+rVV10 converged them, and any other method is a single point on those. Where 17 saddles from the same search were set against experiments, mostly for small molecules on silicon and metals, r²SCAN+rVV10's energy from the gas was off by 0.38 eV on average (70% of their mean size), and too low in 16. Against seven measured activation energies of eliminations from silanes, halodisilanes and germanes in the gas, r²SCAN+rVV10 with zero-point terms was off by 0.18 eV on average (8%), and missed our mark on the changes between like reactions (0.28 eV off, or about 100% of their mean size). On those molecules ωB97M-V (7%) and CCSD(T) (5%) met our marks. The highest step of one atom's removal didn't predict the measured activation energies of eight whole etches of Si and SiO₂, and missed our mark. Three of those, all by halogens or their atoms, had a stage for which no path to a stable product was found, and the other five were off by 0.8 eV on average (about 80%). RPBE has no dispersion term, so can put a state that dispersion binds, as it does a large adsorbed molecule, far too high. The methods' agreement is therefore also counted without it."}], "members": [{"member": "Si(100)-(2×1), with one H on each dimer atom; site 1; (*Si)₂(*SiH)SiH; bond to *Si (a back bond)", "note": "Its own record lists a doubt. It's to the lowest product found. The path's own is -0.51 eV in r²SCAN+rVV10. ", "r²SCAN+rVV10": -0.63, "CCSD(T) on a cluster": -0.53, "HSE06-D3(BJ)": -0.43, "rev-vdW-DF2": -0.55, "RPBE": -0.17, "ωB97M-V": -0.65}, {"member": "Si(100)-(2×1), with one H on each dimer atom; site 1; (*Si)₂(*SiH)SiH; bond to *SiH (a dimer bond)", "note": "Its own record lists a doubt.", "r²SCAN+rVV10": -1.25, "CCSD(T) on a cluster": -1.21, "HSE06-D3(BJ)": -1.08, "rev-vdW-DF2": -1.15, "RPBE": -0.75, "ωB97M-V": -1.29}, {"member": "Si(111), with one H on each top Si atom; site 1; (*Si)₃SiH; bond to *Si (a back bond)", "note": "It's to the lowest product found. The path's own is -0.32 eV in r²SCAN+rVV10. ", "r²SCAN+rVV10": -0.43, "CCSD(T) on a cluster": -0.31, "HSE06-D3(BJ)": -0.24, "rev-vdW-DF2": -0.35, "RPBE": 0.07, "ωB97M-V": -0.45}, {"member": "Si₀.₅Ge₀.₅(100)-(2×1), with one H on each dimer atom; site 1; (*Ge)₂(*SiH)GeH; bond to *Ge (a back bond)", "note": "Its own record lists a doubt. It's to the lowest product found. The path's own is +0.30 eV in r²SCAN+rVV10. ", "r²SCAN+rVV10": 0.11, "HSE06-D3(BJ)": 0.32, "rev-vdW-DF2": 0.16, "RPBE": 0.47, "ωB97M-V": 0.16}, {"member": "Si₀.₅Ge₀.₅(100)-(2×1), with one H on each dimer atom; site 1; (*Ge)₂(*SiH)GeH; bond to *SiH (a dimer bond)", "note": "Its own record lists a doubt. It's to the lowest product found. The path's own is -0.50 eV in r²SCAN+rVV10. ", "r²SCAN+rVV10": -0.61, "HSE06-D3(BJ)": -0.42, "rev-vdW-DF2": -0.52, "RPBE": -0.14, "ωB97M-V": -0.64}, {"member": "Si₀.₅Ge₀.₅(100)-(2×1), with one H on each dimer atom; site 2; (*Ge)(*GeH)(*Si)SiH; bond to *GeH (a dimer bond)", "note": "Its own record lists a doubt.", "r²SCAN+rVV10": -1.19, "HSE06-D3(BJ)": -1.03, "rev-vdW-DF2": -1.07, "RPBE": -0.71, "ωB97M-V": -1.22}, {"member": "Si₀.₅Ge₀.₅(100)-(2×1), with one H on each dimer atom; site 3; (*Si)₂(*SiH)GeH; bond to *Si (a back bond)", "note": "Its own record lists a doubt. It's to the lowest product found. The path's own is +0.26 eV in r²SCAN+rVV10. ", "r²SCAN+rVV10": 0.06, "CCSD(T) on a cluster": 0.24, "HSE06-D3(BJ)": 0.26, "rev-vdW-DF2": 0.1, "RPBE": 0.43, "ωB97M-V": 0.08}, {"member": "Si₀.₅Ge₀.₅(100)-(2×1), with one H on each dimer atom; site 3; (*Si)₂(*SiH)GeH; bond to *SiH (a dimer bond)", "note": "Its own record lists a doubt. It's to the lowest product found. The path's own is -0.43 eV in r²SCAN+rVV10. ", "r²SCAN+rVV10": -0.54, "HSE06-D3(BJ)": -0.36, "rev-vdW-DF2": -0.45, "RPBE": -0.07, "ωB97M-V": -0.57}, {"member": "Si₀.₅Ge₀.₅(100)-(2×1), with one H on each dimer atom; site 4; (*Ge)₂(*GeH)SiH; bond to *GeH (a dimer bond)", "note": "Its own record lists a doubt.", "r²SCAN+rVV10": -1.16, "HSE06-D3(BJ)": -0.99, "rev-vdW-DF2": -1.03, "RPBE": -0.66, "ωB97M-V": -1.19}], "agreement": {"margin": 0.03, "all methods but CCSD(T) on a cluster and RPBE": {"on_each_member's_sign": {"agree": 9, "disagree": 0}, "on_each_pair's_order": {"agree": 34, "disagree": 0, "too_close_to_tell": 2}}, "all methods": {"on_each_member's_sign": {"agree": 8, "disagree": 1}, "on_each_pair's_order": {"agree": 34, "disagree": 0, "too_close_to_tell": 2}}, "HSE06-D3(BJ) against r²SCAN+rVV10": {"on_each_member's_sign": {"agree": 9, "disagree": 0}, "on_each_pair's_order": {"agree": 34, "disagree": 0, "too_close_to_tell": 2}, "mean_difference": 0.186, "mean_absolute_difference_as_percent_of_the_mean_size": 27.9, "mean_absolute_difference_in_changes_between_members_as_percent_of_their_mean_size": 3.4}, "rev-vdW-DF2 against r²SCAN+rVV10": {"on_each_member's_sign": {"agree": 9, "disagree": 0}, "on_each_pair's_order": {"agree": 34, "disagree": 0, "too_close_to_tell": 2}, "mean_difference": 0.0867, "mean_absolute_difference_as_percent_of_the_mean_size": 13.0, "mean_absolute_difference_in_changes_between_members_as_percent_of_their_mean_size": 5.8}, "ωB97M-V against r²SCAN+rVV10": {"on_each_member's_sign": {"agree": 9, "disagree": 0}, "on_each_pair's_order": {"agree": 34, "disagree": 0, "too_close_to_tell": 2}, "mean_difference": -0.0144, "mean_absolute_difference_as_percent_of_the_mean_size": 4.5, "mean_absolute_difference_in_changes_between_members_as_percent_of_their_mean_size": 5.0}, "RPBE against r²SCAN+rVV10": {"on_each_member's_sign": {"agree": 8, "disagree": 1}, "on_each_pair's_order": {"agree": 34, "disagree": 0, "too_close_to_tell": 2}, "mean_difference": 0.457, "mean_absolute_difference_as_percent_of_the_mean_size": 68.7, "mean_absolute_difference_in_changes_between_members_as_percent_of_their_mean_size": 9.7}, "CCSD(T) on a cluster against r²SCAN+rVV10": {"on_each_member's_sign": {"agree": 4, "disagree": 0}, "on_each_pair's_order": {"agree": 6, "disagree": 0}, "mean_difference": 0.11, "mean_absolute_difference_as_percent_of_the_mean_size": 18.6, "mean_absolute_difference_in_changes_between_members_as_percent_of_their_mean_size": 10.7}}}]}